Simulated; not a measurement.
{"formula": "SnS2O6F2", "space_group": "P2_1/c", "property": "lattice thermal conductivity", "of": {"temperature_K": 600}, "method": {"name": "the phonons' Boltzmann equation with three-phonon, four-phonon and isotope scattering, and wave-like tunnelling between branches, on forces from r²SCAN+rVV10", "program": "The DFT code, phono3py 4.13 and FourPhonon 1.3, with our own scripts for the force constants", "known_error": "In our tests near 300 K, some in PBEsol, crystals that were too anharmonic for this method or had imaginary modes came out at 0.3 to 4 times the measured value."}, "notes": ["An element's sites are numbered in the order in which the structure lists them.", "Wavevectors q are in the reciprocal axes of the conventional cell.", "The values leave out spin–orbit coupling.", "The remaining notes are on the crystal's structure and ground state.", "The gap in r²SCAN+rVV10 is typically 20 to 30% too narrow, by our tests."], "caution": "Some of these results are doubtful; see the notes after them.", "values": {"conductivity_W_per_m_K": null}, "structure": {"cell": {"a": 5.161, "b": 9.409, "c": 13.729, "beta": 111.14}, "sites": [["Sn", "4e", 0.011, 0.1982, 0.1669], ["S", "4e", 0.1571, 0.1855, 0.9302], ["S", "4e", 0.4556, 0.0066, 0.6885], ["O", "4e", -0.026, 0.0654, 0.9005], ["O", "4e", 0.1113, 0.2052, 0.3512], ["O", "4e", 0.2022, 0.2435, 0.033], ["O", "4e", 0.2454, 0.0886, 0.7116], ["O", "4e", 0.3236, 0.584, 0.8259], ["O", "4e", 0.461, 0.1168, 0.2421], ["F", "4e", 0.2925, 0.5617, 0.0795], ["F", "4e", 0.4531, 0.1251, 0.9425]], "relaxed_in": "r²SCAN+rVV10", "starting_structure": "a measured one from the Crystallography Open Database"}, "ground_state": {"method": "r²SCAN+rVV10", "program": "dft", "energy_above_hull_meV_per_atom": 47, "magnetic_order": "none"}, "notes_on_the_results": {"notes": ["The conductivity isn't settled, since at 600 K the calculated widths of its phonons are on average 49.1% of their frequencies, counting none as over 100%, and we trust this perturbation theory only up to 8%. Without four-phonon scattering, whose calculated rates are unsure once they are so high, the mean width would be 9.6%. The fitted force constants give no imaginary phonon.", "Much of the heat would pass by tunnelling between modes, which this method overestimates in a crystal of weakly bound layers, chains or molecules. The solution itself came to 1.35 W/(m K), as a mean over directions. That and the figures below may be far off, and count as no values. In our tests, crystals that were too anharmonic mostly came out at 0.4 to 0.9 times their measured conductivities, but CuI at 4 times. The force constants were fitted to the forces in 70 randomly displaced supercells, with Born charges found by perturbation theory with r²SCAN.", "By direction, the solution came to 1.36 W/(m K) along a, 1.43 along b and 1.28 along c, and its principal values are 1.24, 1.36 and 1.43. The lowest lies 10° from the normal to a and b. The lowest isn't settled, since much of it is tunnelling between modes, which this method overestimates across weakly bound layers or chains.", "The heat capacity is 2.52 MJ/(m³ K). In displacements as large as classical thermal motion's, the cubic forces are 19% of the harmonic ones. The strongest bonds set that figure, which says little of a loosely held atom. Over all the modes, most of which carry little heat, the phonons' widths are on average 49.1% of their frequencies, and would be 9.6% without four-phonon scattering. Four-phonon collisions make 73% of the scattering of those that carry the heat.", "Half of the heat is carried by phonons below 148 cm⁻¹, and nine tenths below 1179, in a spectrum that reaches 1349 and whose widest gap runs from 810 to 1056. Half is carried by free paths of over 0.09 nm, in modes that hold 8.3% of the heat capacity. Half is carried by phonons that are faster than 1.1 km/s, and half by those that live longer than 0.09 ps. These medians follow whichever modes still carry the heat, so more scattering can raise them.", "By frequency, in steps of 200 cm⁻¹ from zero, the shares of the heat are 58, 12, 9, 8, 1, 4 and 8%. By branch, counted from the lowest at each wavevector, the first 6 carry 11, 10, 5, 2, 1 and 1%, and the other 126 together 71%.", "These are the 8 modes with the largest shares of the heat on this mesh of 105 wavevectors, each with its number of equivalent wavevectors, its frequency, speed and lifetime, and their joint share: branch 2 at q = (0, 1/5, 0), ×2, 15 cm⁻¹, 1.9 km/s, 1.5 ps, 4.9%; branch 1 at q = (0, 0, 1/3), ×2, 14 cm⁻¹, 1.5 km/s, 0.73 ps, 2.2%; branch 2 at q = (1/7, 1/5, −1/3), ×4, 26 cm⁻¹, 1.4 km/s, 0.34 ps, 1.5%; branch 1 at q = (1/7, 0, −1/3), ×2, 20 cm⁻¹, 1.7 km/s, 0.31 ps, 1.3%; branch 1 at q = (1/7, 1/5, −1/3), ×4, 21 cm⁻¹, 1.8 km/s, 0.18 ps, 1.2%; branch 1 at q = (0, 1/5, 1/3), ×4, 14 cm⁻¹, 1.6 km/s, 0.22 ps, 1.2%; branch 1 at q = (0, 1/5, 0), ×2, 10 cm⁻¹, 1.3 km/s, 0.66 ps, 1.1%; branch 3 at q = (0, 1/5, 0), ×2, 19 cm⁻¹, 2.3 km/s, 0.22 ps, 1.1%. The modes nearest Γ also stand for the longer waves that the mesh misses, so their shares, and those of the lowest frequencies, depend on the mesh. The four-phonon rates are sampled at random, so the lifetime and share of a mode that is scattered mostly that way can be far off.", "It would be 10% higher without four-phonon scattering, the same with one isotope of each element, and the same by relaxation times. Tunnelling between modes gives 99% of it, or 1.3 W/(m K), which is left out of the shares of the heat above. In grains of 100 nm, whose walls scatter every phonon, it is 1.35 W/(m K), or 100% as much. That includes 1.3 W/(m K) of tunnelling, which was calculated again with the walls' scattering added to the modes' widths. Of the heat in those grains, tunnelling aside, half is carried below 149 cm⁻¹ and nine tenths below 1179, and the lowest three branches carry 25%. Tunnelling isn't calculated again for the mean values without four-phonon scattering and with one isotope of each element, but is held at 1.3 W/(m K).", "By the fitted force constants, the lowest optical mode at Γ is 23 cm⁻¹, with 55% of its kinetic energy on Sn, 20% on O and 16% on F; and the lowest mode of the waves that double the cell, at q = (0, 0, 1/2), is 19 cm⁻¹, with 37% of its kinetic energy on Sn, 31% on O, 20% on S (10% on S1) and 13% on F. Under 40 cm⁻¹ the fit can be off by tens of cm⁻¹, and can hide a weak instability. A mode can be low because its atoms are heavy, so these shares needn't show which atom is held most loosely.", "At 600 K its phonons are strongly damped. Heat then also shifts their frequencies, which is left out, and can change the value by a third or more. The widths and the four-phonon share may be too high, and the conductivity too low, since the crystal has stiff bonds, with phonons up to 1349 cm⁻¹, and where such bonds swing, as in a molecular ion, this method can overstate four-phonon scattering.", "In its harmonic spectrum, by frozen waves, a mode at Γ or on the zone's boundary is too soft, beside the calculation's noise, to be sure of its frequency or that it's real.", "The remaining notes are on the crystal's structure and ground state.", "Its volume ends 5% smaller than in the measured structure from which it began. The calculation leaves out thermal and zero-point expansion."]}, "run_times": {"this_property": ["Drawing of randomly displaced supercells: 7 s on 4 vCPUs (AMD EPYC).", "r²SCAN+rVV10 single point, 74 runs: from 13 s (132 atoms, 2 k-points) to 54 s (220 atoms, 4 k-points) on 16 vCPUs, summing to 31 min.", "r²SCAN DFPT permittivity and Born charges with their ground state (44 atoms, 16 k-points, further k-points of its own for the field's response): 51 s on 16 vCPUs (AMD EPYC).", "phono3py and FourPhonon, phonon Boltzmann transport with three-phonon scattering and randomly sampled four-phonon processes, after a fit of force constants to given forces (44 atoms, 105 three-phonon q-points): 28 min on 16 vCPUs (AMD EPYC).", "Together these used 16 vCPU-hours."]}}